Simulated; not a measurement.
{"formula": "Au3Ge2", "space_group": "P-1", "property": "orbital make-up of the electronic states", "method": {"name": "r²SCAN, with Löwdin's projections of the states", "program": "our DFT code", "known_error": "In our tests on 61 crystals, our DFT code and VASP agreed within 0.05 eV on a centre and 1 point on a share nine times in ten, but another choice of orbitals often changes a share by 10 to 60% of itself, and typically moves a centre by 0.1 eV, or by 0.3 for an early metal's d and 0.7 for a metal's p."}, "notes": ["Our DFT code projects the states on free atoms' orbitals, made orthogonal by Löwdin's method, and our own script averages over energy, so counts and shares are approximate.", "A shell's centre is the mean energy of the middle 80% of its filled states, over all its element's atoms, and its marks are the means around their 10% and 90% points. Its count includes its share of the bonds, so a formally empty shell has one too.", "Energies are from the Fermi level, and states are counted down to −12 eV, or −17 for Ge 4s and Ge 4p. A shell may have gaps between its marks, so its centre is a mean and needn't be a level. Weight in a distant band can pull a mark far out, and the centre too.", "Densities of states are of both spins, and are converged to about 5%, except beside narrow peaks and in dips. Those at the Fermi level are averaged over about 0.1 eV, so beside a steep edge they take in its tail.", "The rest of the states lies in shells that aren't named, such as most elements' outer s, or in no orbital, as between the atoms. Most metals' empty p shells aren't projected on, so their neighbours' counts and shares take in part of that weight.", "These states are calculated without spin–orbit coupling, which would split Au 5d."], "values": {"filled_shells": {"Au 5d": {"electrons_per_atom": 9.6, "centre_eV": -4.81, "lower_mark_eV": -6.4, "upper_mark_eV": -3.1}, "Ge 4s": {"electrons_per_atom": 1.7, "centre_eV": -8.44, "lower_mark_eV": -11.3, "upper_mark_eV": -1.8}, "Ge 4p": {"electrons_per_atom": 2.8, "centre_eV": -4.04, "lower_mark_eV": -7.8, "upper_mark_eV": -0.6}}, "states_at_the_fermi_level_per_eV_per_atom": 0.3, "mean_states_per_eV_per_atom_in_ranges_from_the_fermi_level": {"−1.5 to 0 eV": 0.36, "−0.3 to 0 eV": 0.34, "0 to 0.3 eV": 0.27, "0 to 1.5 eV": 0.33}, "shares_at_the_fermi_level_percent": {"Ge 4p": 50, "Au 5d": 18, "Ge 4s": 10, "the rest": 22}, "states_at_the_fermi_level_per_eV_per_atom_of_its_element": {"Au 5d": 0.092, "Ge 4s": 0.073, "Ge 4p": 0.38}}, "structure": {"cell": {"a": 5.271, "b": 5.829, "c": 6.754, "alpha": 84.06, "beta": 78.41, "gamma": 68.93}, "sites": [["Au", "2i", 0.0298, 0.3815, 0.3123], ["Au", "2i", 0.4034, 0.9828, 0.8235], ["Au", "2i", 0.4736, 0.5576, 0.2504], ["Ge", "2i", 0.0871, 0.7268, 0.0257], ["Ge", "2i", 0.2601, 0.9044, 0.4991]], "relaxed_in": "r²SCAN", "starting_structure": "a calculated one from the Alexandria database"}, "ground_state": {"method": "r²SCAN", "program": "our DFT code", "energy_above_hull_meV_per_atom": 115, "magnetic_order": "none"}, "notes_on_the_results": {"notes": ["Within 1.5 eV of the Fermi level the density of states, per eV and atom and averaged over about 0.1 eV, is highest (0.39) at −0.70 eV. Within 1.5 eV of the Fermi level it is lowest (0.27) at +0.15 eV."]}, "run_times": {"this_property": ["Our DFT code, r²SCAN single point with density of states (10 atoms, 336 k-points, 1,680-point k-mesh for the density of states): 2.2 min on 16 vCPUs (Intel Xeon)."]}}